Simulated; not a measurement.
{"formula": "ZrTaW", "space_group": "Imma", "property": "relaxed structure and formation energy", "method": {"name": "r²SCAN", "program": "dft", "known_error": "On alloys and other crystals with few anions or none in our tests, it missed measured formation enthalpies by 0.05 eV per atom and volumes by 1.5% on average. Its competing phases and elements may have used any of our builds. Put on one zero, their energies agreed within 0.13 meV per atom in nine of ten, but about one magnetic run in fifty ended in another state."}, "notes": ["A learned potential took the relaxation's first steps, and DFT finished it. No distortion of lower symmetry was looked for, except any that an order of spins or orbitals brings, so the crystal may be unstable against one.", "The values with spin–orbit coupling rest on a further run, with no atom moved. All the others leave it out.", "The hull is built from a list of measured and predicted phases of these elements, in the same method. Most of those were relaxed by a learned potential and then loosely by DFT, which in a few left the potential's cell as it was.", "In our tests the cohesive energies of 22 transition metals missed by 0.4 eV per atom on average, and a compound carries its elements' errors in proportion.", "The states at the Fermi level are averaged over about 0.1 eV.", "The formation energy is relative to ω-Zr (lower in r²SCAN than its usual form), bcc Ta and bcc W.", "Our list of phases has no other structure of this formula, so none was compared."], "structure": {"cell": {"a": 5.359, "b": 5.602, "c": 7.715}, "sites": [["Zr", "4e", 0, 0.25, 0.6236], ["Ta", "4a", 0, 0, 0], ["W", "4c", 0.25, 0.25, 0.25]], "relaxed_in": "r²SCAN", "before_relaxation": {"source": "a calculated one from the Alexandria database", "space_group": "Imma", "cell": {"a": 5.382, "b": 5.608, "c": 7.748}, "sites": [["Zr", "4e", 0, 0.25, 0.6235], ["Ta", "4a", 0, 0, 0], ["W", "4c", 0.25, 0.25, 0.25]]}}, "values": {"formation_energy_eV_per_atom": -0.06, "energy_above_hull_meV_per_atom": 13, "cohesive_energy_eV_per_atom": 7.26, "band_gap_eV": 0.0, "states_at_fermi_level_per_eV_per_atom": 1.14, "unenhanced_sommerfeld_coefficient_mJ_per_K2_per_mol_of_atoms": 2.69, "density_g_per_cm3": 13.08, "volume_Å3_per_atom": 19.3, "magnetic_order": "none", "formation_energy_with_spin_orbit_eV_per_atom": -0.056, "band_gap_with_spin_orbit_eV": 0.0, "states_at_fermi_level_with_spin_orbit_per_eV_per_atom": 1.04, "dimensions_of_bonding": 3, "is_polar": false, "nearest_neighbours_Å": {"W–W": 2.68, "Ta–W": 2.73, "Zr–Ta": 3.17}, "neighbours": {"Zr": "6 Ta (4 at 3.17 and 2 at 3.22 Å), 6 W (2 at 3.18 and 4 at 3.25 Å) and 4 Zr (2 at 3.31 and 2 at 3.39 Å)", "Ta": "4 W at 2.73 Å, 2 Ta at 2.80 Å and 6 Zr (4 at 3.17 and 2 at 3.22 Å) [icosahedron]", "W": "2 W at 2.68 Å, 4 Ta at 2.73 Å and 6 Zr (2 at 3.18 and 4 at 3.25 Å) [icosahedron]"}, "lowest_mixture_of_other_formulas": [{"formula": "Ta3W", "space_group": "Immm", "share_of_atoms": 0.444, "formation_energy_eV_per_atom": -0.064, "structure_is_from": "Alexandria"}, {"formula": "ZrW2", "space_group": "Fd-3m", "share_of_atoms": 0.333, "formation_energy_eV_per_atom": -0.135, "structure_is_from": "the Materials Project"}, {"formula": "Zr", "share_of_atoms": 0.222}], "energy_above_that_mixture_meV_per_atom": 13}, "notes_on_the_results": {"notes": ["The relaxed crystal is itself among the listed phases, one from Alexandria.", "No lower state came from starting with parallel or opposed spins."]}, "run_times": {"relaxation_and_ground_state": ["The learned potential PET-MAD, first guess at the structure, which DFT may not use (6 atoms): 12 s on 4 vCPUs (AMD EPYC).", "r²SCAN single point, 15 runs: from 7 s (6 atoms, 320 k-points, light settings) to 25 s (12 atoms, 150 k-points, spin-polarised, light settings) on 4 vCPUs (AMD EPYC), summing to 3.6 min.", "r²SCAN single point, 3 runs (spin-polarised, light settings): from 12 s (6 atoms, 300 k-points) to 17 s (12 atoms, 192 k-points) on 16 vCPUs (AMD EPYC), summing to 43 s.", "r²SCAN relaxation (6 atoms, 7×7×7 k-mesh, 5 steps): 18 s on 4 vCPUs (AMD EPYC).", "r²SCAN single point with band energies (6 atoms, 384 k-points, bands at 280 k-points): 8 s on 16 vCPUs (AMD EPYC).", "r²SCAN single point with density of states (6 atoms, 180 k-points, 1,440-point k-mesh for the density of states): 17 s on 4 vCPUs (AMD EPYC).", "r²SCAN+SOC single point with density of states (6 atoms, 180 k-points, 1,440-point k-mesh for the density of states): 16 s on 16 vCPUs (AMD EPYC).", "Together these used 35 vCPU-minutes."]}}